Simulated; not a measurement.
{"formula": "SrBi2O6", "space_group": "P-31m", "property": "Seebeck coefficient against doping and temperature", "of": {"carriers": "electrons"}, "method": {"name": "Boltzmann equation at a constant relaxation time, on r²SCAN's bands with spin–orbit coupling", "program": "The DFT code and BoltzTraP2 26.3.1"}, "notes": ["BoltzTraP2 interpolated the bands from 65 k-points that symmetry leaves distinct, and misses further points near the edges by about 3 meV.", "Each mass is that of one parabolic band with as many electrons and the same conductivity or Seebeck coefficient.", "The values without an axis are for grains of all orientations side by side.", "While one sign of carrier conducts, the coefficient depends on how the relaxation time changes with energy, and not on its length. The second set of values has scattering in proportion to the density of states, which in doped crystals missed measurements by more, nearly always falling short, and sometimes had the wrong sign.", "The highest power factor is sought among the dopings of 10¹⁷ to 10²¹ per cm³ that give the coefficient the carriers' own sign, and leave the Fermi level within 0.5 eV of the gap.", "Doping only moves the Fermi level in the static crystal's bands, which is crude at 10²¹ per cm³. Phonon drag and polarons are left out, and whether the crystal can be so doped or so heated isn't calculated.", "The remaining notes are on the crystal's structure and ground state.", "The gap in r²SCAN is typically 20 to 30% too narrow, by our tests."], "caution": "Some of these results are doubtful; see the notes after them.", "structure": {"cell": {"a": 5.571, "c": 5.369}, "sites": [["Sr", "1a", 0, 0, 0], ["Bi", "2d", "1/3", "2/3", 0.5], ["O", "6k", 0.3706, 0, 0.2831]], "relaxed_in": "r²SCAN", "starting_structure": "a measured one from the Crystallography Open Database"}, "values": {"net_doping_per_cm3": [1e+18, 1e+19, 1e+20, 1e+21], "seebeck_coefficient_microvolt_per_K": {"300 K": [-384, -195, -61, null], "600 K": [-476, -281, -114, null], "900 K": [-532, -335, -156, null]}, "seebeck_coefficient_with_scattering_by_density_of_states_microvolt_per_K": {"300 K": [-331, -150, -33, null], "600 K": [-421, -228, -69, null], "900 K": [-472, -277, -101, null]}, "seebeck_coefficient_by_axis_microvolt_per_K": {"a": {"300 K": [-384, -196, -61, null], "600 K": [-477, -282, -115, null], "900 K": [-533, -337, -158, null]}, "c": {"300 K": [-382, -194, -59, null], "600 K": [-473, -278, -110, null], "900 K": [-527, -330, -150, null]}}, "conductivity_over_relaxation_time_1e18_per_ohm_m_s": {"300 K": [0.064, 0.63, 5.7, null], "600 K": [0.06, 0.59, 5.4, null], "900 K": [0.056, 0.55, 5.1, null]}, "conductivity_over_relaxation_time_by_axis_1e18_per_ohm_m_s": {"a": {"300 K": [0.071, 0.7, 6.3, null], "600 K": [0.066, 0.66, 6.1, null], "900 K": [0.062, 0.62, 5.8, null]}, "c": {"300 K": [0.051, 0.5, 4.4, null], "600 K": [0.047, 0.47, 4.2, null], "900 K": [0.043, 0.43, 3.9, null]}}, "fermi_level_above_the_conduction_band_bottom_eV": {"300 K": [-0.05, 0.02, 0.17, null], "600 K": [-0.16, -0.03, 0.15, null], "900 K": [-0.29, -0.1, 0.12, null]}, "conductivity_mass_in_electron_masses": {"300 K": [0.44, 0.45, 0.5, null], "600 K": [0.47, 0.48, 0.52, null], "900 K": [0.51, 0.51, 0.55, null]}, "seebeck_mass_in_electron_masses": {"300 K": [0.42, 0.43, 0.45, null], "600 K": [0.44, 0.44, 0.45, null], "900 K": [0.45, 0.45, 0.46, null]}, "highest_power_factor_over_relaxation_time_1e10_W_per_m_K2_s": {"300 K": 2.6, "600 K": 7.2, "900 K": 13}, "doping_at_that_power_factor_per_cm3": {"300 K": 2e+19, "600 K": 7e+19, "900 K": 1e+20}, "seebeck_coefficient_at_that_power_factor_microvolt_per_K": {"300 K": -133, "600 K": -137, "900 K": -141}, "gap_of_these_bands_eV": 1.81}, "ground_state": {"method": "r²SCAN", "program": "dft", "energy_above_hull_meV_per_atom": 21, "magnetic_order": "none"}, "notes_on_the_results": {"notes": ["The bands have a gap of 1.81 eV, against a gap of 1.77 eV without spin–orbit coupling.", "Within 0.3 eV of their bottom, the conduction bands have minima at Γ (one valley).", "A null Seebeck coefficient at one doping is where the Fermi level would lie over 0.5 eV beyond the gap, which wasn't calculated.", "The remaining notes are on the crystal's structure and ground state.", "Learned potentials relaxed some other structures of this formula and put them higher, and DFT didn't calculate them, so one may still be lower."], "on_the_method": {"known_error": "In our only tests with gaps over 1 eV in r²SCAN, on three oxides and TiCoSb, whose gaps reach 2.2 eV, it fell short of all 14 measured coefficients, typically by a third."}}, "run_times": {"this_property": ["r²SCAN+SOC single point with band energies, 2 runs (9 atoms, 80 k-points): 6 s (bands at 44 k-points) and 10 s (bands at 55 k-points) on 16 vCPUs (AMD EPYC).", "r²SCAN+SOC single point with band energies (9 atoms, 80 k-points, bands at 6 k-points): 12 s on 4 vCPUs (AMD EPYC).", "BoltzTraP2, band interpolation and Boltzmann transport (9 atoms, 11 bands, 65 irreducible k-points): 9 s on 4 vCPUs (AMD EPYC).", "BoltzTraP2, band interpolation and search for valleys (9 atoms, 11 bands, 65 irreducible k-points): 4 s on 4 vCPUs (AMD EPYC).", "Together these used 5.9 vCPU-minutes."]}}